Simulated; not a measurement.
{"formula": "InSnF3", "space_group": "Cmcm", "property": "infrared spectrum", "method": {"name": "r²SCAN+rVV10, from the harmonic vibrations at Γ and the Born charges, with the response to a field in r²SCAN", "program": "dft", "known_error": "In our tests of r²SCAN on 200 measured infrared and Raman lines of 41 crystals, half of the frequencies were within 1.6% and nine in ten within 7%, soft ones worst, but no intensity was compared with a measurement."}, "notes": ["By symmetry, the optical modes are 5Ag + 4B1g + B2g + 5B3g, seen in Raman spectra alone; 4B1u + 4B2u + 3B3u, seen in infrared spectra alone; and Au, seen in neither.", "Only a few kinds of bond are examined in naming a mode's motion, so it may also stretch others.", "The lines are at their harmonic, transverse frequencies, and a negative one is imaginary. Stability away from Γ wasn't calculated. Intensities are areas, averaged over directions and for a mole of the formula as it's written. A relative one has the largest as 100, and is null where symmetry forbids the line. Brackets give the direction of the field that is absorbed. Only the main shares of the kinetic energy are given.", "The values leave out spin–orbit coupling.", "The remaining notes are on the crystal's structure and ground state.", "The gap of a halide in r²SCAN+rVV10 is typically 25 to 35% too narrow, by our tests."], "caution": "Some of these results are doubtful; see the notes after them.", "values": {"infrared_active_lines": 11, "strongest_line_cm-1": null, "as_calculated_for_the_unstable_structure": {"strongest_line_cm-1": 107, "its_intensity_km_per_mol": 631, "total_intensity_km_per_mol": 1891, "highest_polar_longitudinal_frequency_cm-1": 460, "lines": [{"frequency_cm-1": -38, "symmetry": "B1u (∥ c)", "relative_intensity": 27, "raman_active": false, "kinetic_energy": "F 82%, In 17%"}, {"frequency_cm-1": 40, "symmetry": "B3g", "relative_intensity": null, "raman_active": true, "kinetic_energy": "Sn 61%, F 37%"}, {"frequency_cm-1": 40, "symmetry": "B1g", "relative_intensity": null, "raman_active": true, "kinetic_energy": "In 74%, Sn 26%"}, {"frequency_cm-1": 49, "symmetry": "B3u (∥ a)", "relative_intensity": 5, "raman_active": false, "kinetic_energy": "In 60%, Sn 31%"}, {"frequency_cm-1": 51, "symmetry": "B1g", "relative_intensity": null, "raman_active": true, "kinetic_energy": "Sn 66%, In 24%"}, {"frequency_cm-1": 60, "symmetry": "Ag", "relative_intensity": null, "raman_active": true, "kinetic_energy": "Sn 51%, In 27%, F 21%"}, {"frequency_cm-1": 61, "symmetry": "B1u (∥ c)", "relative_intensity": 0, "raman_active": false, "kinetic_energy": "Sn 43%, In 42%, F 15%"}, {"frequency_cm-1": 66, "symmetry": "B3g", "relative_intensity": null, "raman_active": true, "kinetic_energy": "In 81%, F 18%"}, {"frequency_cm-1": 103, "symmetry": "Ag", "relative_intensity": null, "raman_active": true, "kinetic_energy": "In 71%, F 16%"}, {"frequency_cm-1": 107, "symmetry": "B3u (∥ a)", "relative_intensity": 100, "raman_active": false, "kinetic_energy": "F 71%, Sn 29%", "motion": "stretches Sn–F"}, {"frequency_cm-1": 110, "symmetry": "B2u (∥ b)", "relative_intensity": 6, "raman_active": false, "kinetic_energy": "In 53%, F 26%, Sn 21%"}, {"frequency_cm-1": 134, "symmetry": "B1g", "relative_intensity": null, "raman_active": true, "kinetic_energy": "F 90%", "motion": "stretches Sn–F"}, {"frequency_cm-1": 135, "symmetry": "B3g", "relative_intensity": null, "raman_active": true, "kinetic_energy": "F 57%, Sn 26%, In 16%"}, {"frequency_cm-1": 141, "symmetry": "B1u (∥ c)", "relative_intensity": 0, "raman_active": false, "kinetic_energy": "F 97%"}, {"frequency_cm-1": 142, "symmetry": "B3g", "relative_intensity": null, "raman_active": true, "kinetic_energy": "F 99%"}, {"frequency_cm-1": 172, "symmetry": "Au", "relative_intensity": null, "raman_active": false, "kinetic_energy": "F 100%"}, {"frequency_cm-1": 186, "symmetry": "Ag", "relative_intensity": null, "raman_active": true, "kinetic_energy": "F 97%"}, {"frequency_cm-1": 213, "symmetry": "B2u (∥ b)", "relative_intensity": 0, "raman_active": false, "kinetic_energy": "F 79%, Sn 15%"}, {"frequency_cm-1": 214, "symmetry": "B2g", "relative_intensity": null, "raman_active": true, "kinetic_energy": "F 100%"}, {"frequency_cm-1": 240, "symmetry": "B2u (∥ b)", "relative_intensity": 65, "raman_active": false, "kinetic_energy": "F 87%"}, {"frequency_cm-1": 243, "symmetry": "Ag", "relative_intensity": null, "raman_active": true, "kinetic_energy": "F 81%, Sn 18%"}, {"frequency_cm-1": 258, "symmetry": "B1g", "relative_intensity": null, "raman_active": true, "kinetic_energy": "F 100%", "motion": "stretches Sn–F"}, {"frequency_cm-1": 263, "symmetry": "B3u (∥ a)", "relative_intensity": 23, "raman_active": false, "kinetic_energy": "F 100%", "motion": "stretches Sn–F"}, {"frequency_cm-1": 361, "symmetry": "B1u (∥ c)", "relative_intensity": 39, "raman_active": false, "kinetic_energy": "F 87%", "motion": "stretches Sn–F"}, {"frequency_cm-1": 389, "symmetry": "B3g", "relative_intensity": null, "raman_active": true, "kinetic_energy": "F 89%", "motion": "stretches Sn–F"}, {"frequency_cm-1": 406, "symmetry": "B2u (∥ b)", "relative_intensity": 35, "raman_active": false, "kinetic_energy": "F 89%", "motion": "stretches Sn–F"}, {"frequency_cm-1": 431, "symmetry": "Ag", "relative_intensity": null, "raman_active": true, "kinetic_energy": "F 85%", "motion": "stretches Sn–F"}]}}, "structure": {"cell": {"a": 4.329, "b": 14.129, "c": 6.049}, "sites": [["In", "4c", 0, 0.1669, 0.25], ["Sn", "4c", 0, 0.4262, 0.25], ["F", "4c", 0, 0.8889, 0.25], ["F", "8f", 0, 0.315, 0.0282]], "relaxed_in": "r²SCAN+rVV10", "starting_structure": "a calculated one from the Alexandria database"}, "ground_state": {"method": "r²SCAN+rVV10", "program": "dft", "energy_above_hull_meV_per_atom": 106, "magnetic_order": "none"}, "notes_on_the_results": {"notes": ["No line or strength counts as a value, since the structure is unstable.", "The Born charges, as means over directions and each element's atoms, are 2.07 for In, 2.98 for Sn and −1.68 for F. A line's dipole needn't follow from the mean Born charges, since their principal values run from 2.01 to 3.72 for Sn and from −3.14 to −0.88 for F.", "An imaginary frequency means that in r²SCAN+rVV10 the crystal would distort along that vibration. Moving the atoms along the vibration at 38i cm⁻¹ would lower the space group to Cmc2_1."]}, "run_times": {"this_property": ["r²SCAN+rVV10 finite-difference Γ-point phonons with their ground state (10 atoms, 120 k-points): 73 s on 16 vCPUs (Intel Xeon).", "r²SCAN DFPT permittivity and Born charges with their ground state (10 atoms, 120 k-points, 420-point k-mesh for the density and further k-points of its own for the field's response): 40 s on 16 vCPUs (AMD EPYC).", "Together these used 30 vCPU-minutes."]}}